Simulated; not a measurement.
{"formula": "Ba2Pd12P7", "space_group": "P-3", "property": "relaxed structure and formation energy", "method": {"name": "r²SCAN", "program": "dft", "known_error": "On compounds other than oxides and halides in our tests, it missed measured formation enthalpies by 0.06 eV per atom and volumes by 1.6% on average. Its competing phases and elements may have used any of our builds. Put on one zero, their energies agreed within 0.13 meV per atom in nine of ten, but about one magnetic run in fifty ended in another state."}, "notes": ["A learned potential took the relaxation's first steps, and DFT finished it. No distortion of lower symmetry was looked for, except any that an order of spins or orbitals brings, so the crystal may be unstable against one.", "The hull is built from a list of measured and predicted phases of these elements, in the same method. Most of those were relaxed by a learned potential and then loosely by DFT, which in a few left the potential's cell as it was.", "In our tests the cohesive energies of 22 transition metals missed by 0.4 eV per atom on average, and a compound carries its elements' errors in proportion.", "The states at the Fermi level are averaged over about 0.1 eV.", "A label such as Pd1 counts that element's sites, in the structure's order.", "The formation energy is relative to bcc Ba, fcc Pd (ferromagnetic in r²SCAN, unlike the real metal; the moments lower that metal by about 10 meV per Pd atom) and black P (measured enthalpies usually start from red P or else from white P, which lies higher).", "Our list of phases has no other structure of this formula, so none was compared."], "values": {"formation_energy_eV_per_atom": -0.647, "energy_above_hull_meV_per_atom": 64, "cohesive_energy_eV_per_atom": 4.31, "band_gap_eV": 0.0, "states_at_fermi_level_per_eV_per_atom": 0.59, "unenhanced_sommerfeld_coefficient_mJ_per_K2_per_mol_of_atoms": 1.38, "density_g_per_cm3": 8.39, "volume_Å3_per_atom": 16.66, "magnetic_order": "none", "dimensions_of_bonding": 3, "is_polar": false, "nearest_neighbours_Å": {"Pd–P": 2.35, "Ba–P": 3.22}, "neighbours": {"Ba": "6 P (3 at 3.22 and 3 at 3.23 Å) [BaP₆ trigonal prism; 3 more P at 4.00 Å]", "Pd1": "4 P at 2.45 to 2.60 Å and 5 Pd at 2.82 to 3.04 Å [PdP₄ tetrahedron, angles 107 to 116°]", "Pd2": "4 P (2 at 2.35 to 2.36 and 2 at 2.68 to 2.79 Å, the nearest two 104° apart) and 7 Pd at 2.82 to 3.04 Å", "P1": "6 Pd at 2.35 Å [PPd₆ octahedron, angles 80 to 100°]", "P2": "7 Pd at 2.36 to 2.79 Å and 2 Ba at 3.22 and 3.23 Å"}, "shortest_distances_of_other_pairs_Å": {"Ba–Pd": 3.31}, "lowest_mixture_of_other_formulas": [{"formula": "BaPd8P4", "space_group": "I4/m", "share_of_atoms": 0.825, "formation_energy_eV_per_atom": -0.676, "structure_is_by_analogy": true}, {"formula": "BaPd2P3", "space_group": "P2_1/c", "share_of_atoms": 0.095, "formation_energy_eV_per_atom": -0.861, "structure_is_by_analogy": true}, {"formula": "BaPd2P2", "space_group": "P4/mmm", "share_of_atoms": 0.079, "formation_energy_eV_per_atom": -0.903, "structure_is_from": "the Materials Project"}], "energy_above_that_mixture_meV_per_atom": 64}, "structure": {"cell": {"a": 9.878, "c": 4.141}, "sites": [["Ba", "2d", "1/3", "2/3", 0.2501], ["Pd", "6g", 0.0525, 0.4309, 0.7491], ["Pd", "6g", 0.1031, 0.2418, 0.2646], ["P", "1a", 0, 0, 0], ["P", "6g", 0.1014, 0.6999, 0.747]], "relaxed_in": "r²SCAN", "before_relaxation": {"source": "a guess, made by putting other elements into a known structure and scaling its cell", "space_group": "P-3", "cell": {"a": 9.922, "c": 4.125}, "sites": [["Ba", "2d", "1/3", "2/3", 0.2498], ["Pd", "6g", 0.0575, 0.4357, 0.7505], ["Pd", "6g", 0.103, 0.2481, 0.2616], ["P", "1a", 0, 0, 0], ["P", "6g", 0.113, 0.7047, 0.7474]]}}, "notes_on_the_results": {"notes": ["Through its 6 P, Ba shares faces with 2 Ba, edges with 12 Pd, and corners with 18 Pd. Through its 4 P, Pd1 shares edges with 3 Ba and 5 Pd, and corners with 2 Ba and 14 Pd (Pd–P–Pd 111 to 146°). Through its 4 P, Pd2 shares edges with 1 Ba and 5 Pd, and corners with 4 Ba and 13 Pd (Pd–P–Pd 68 to 180°).", "No lower state came from starting with parallel spins."]}, "run_times": {"relaxation_and_ground_state": ["The learned potential PET-MAD, first guess at the structure, which DFT may not use (21 atoms): 12 s on 4 vCPUs (AMD EPYC).", "r²SCAN single point, 2 runs (21 atoms): 37 s (84 k-points, light settings) and 53 s (36 k-points, spin-polarised) on 4 vCPUs (Intel Xeon).", "r²SCAN single point, 3 runs (21 atoms): from 21 s (84 k-points, spin-polarised, light settings) to 25 s (300 k-points) on 16 vCPUs (Intel Xeon), summing to 69 s.", "r²SCAN relaxation (21 atoms, 144 k-points, 6 steps): 14 s on 16 vCPUs (AMD EPYC).", "r²SCAN single point with band energies (21 atoms, 144 k-points, bands at 116 k-points): 30 s on 16 vCPUs (Intel Xeon).", "Together these used 37 vCPU-minutes."]}}